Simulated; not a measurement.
{"formula": "Gd2MnCrO6", "space_group": "P2_1/c", "property": "orbital make-up of the electronic states", "method": {"name": "r²SCAN+U (U = 1.7 eV on Mn and 1 eV on Cr), with Löwdin's projections of the states", "program": "our DFT code", "known_error": "In our tests on eleven compounds of Cr to Ni, VASP's U, which acts on other orbitals than our DFT code's, gave the d states 1 to 9 points more of the valence edge, in one made the lowest empty state another band's, and moved the d states' centre up by up to 0.4 eV and the anion's p down by up to 0.6 in the five where those were compared, while another choice of orbitals often changes a share by 10 to 60% of itself."}, "notes": ["Our DFT code projects the states on free atoms' orbitals, made orthogonal by Löwdin's method, and our own script averages over energy, so counts and shares are approximate.", "A shell's centre is the mean energy of the middle 80% of its filled states, over all its element's atoms, and its marks are the means around their 10% and 90% points. Its count includes its share of the bonds, so a formally empty shell has one too.", "What a shell has below the lowest energy that is counted, as in the 2s bands of N, O and F, is left out, so its count can be short.", "r²SCAN puts Gd's filled 4f states about 3 eV too high, and its empty ones too low.", "Energies are from the valence-band top, and states are counted down to −12 eV. A shell may have gaps between its marks, so its centre is a mean and needn't be a level. Weight in a distant band can pull a mark far out, and the centre too.", "The U lowers the filled states of the shell that it acts on and raises the empty ones, so these figures depend on its size.", "The shares of the highest filled and the lowest empty state are means over any states that are degenerate with them. Those within 0.3 eV can differ, since a flatter band nearby can outweigh that state.", "The rest of the states lies in shells that aren't named, such as most elements' outer s, or in no orbital, as between the atoms. Most metals' empty p shells aren't projected on, so their neighbours' counts and shares take in part of that weight.", "The d shell of Gd is wide enough to take in part of the neighbours' states, so its weight in the filled states can be too high.", "These states are calculated without spin–orbit coupling, which would split Gd 4f.", "The remaining notes are on the crystal's structure and ground state.", "In our tests on oxides, the gap in r²SCAN with a U missed measured ones by 0.5 eV on average, and was about as often too wide as too narrow.", "r²SCAN+U can choose the wrong magnetic order, or give one to a crystal that really has none."], "caution": "The crystal's structure or ground state is in some doubt; see the notes after the results.", "structure": {"cell": {"a": 5.377, "b": 5.688, "c": 9.143, "beta": 125.44}, "sites": [["Gd", "4e", 0.233, 0.0672, 0.7496], ["Cr", "2a", 0, 0, 0], ["Mn", "2d", 0.5, 0, 0.5], ["O", "4e", 0.1413, 0.2004, 0.4502], ["O", "4e", 0.2469, 0.6893, 0.4476], ["O", "4e", 0.3564, 0.0327, 0.2556]], "relaxed_in": "r²SCAN+U (U = 1.7 eV on Mn and 1 eV on Cr)", "starting_structure": "a guess, made by putting other elements into a known structure and scaling its cell"}, "values": {"filled_shells": {"Gd 5d": {"electrons_per_atom": 1.2, "centre_eV": -4.14, "lower_mark_eV": -5.9, "upper_mark_eV": -2.2}, "Gd 4f": {"electrons_per_atom": 7.1, "centre_eV": -3.7, "lower_mark_eV": -4.1, "upper_mark_eV": -3.1}, "Cr 3d": {"electrons_per_atom": 4.1, "centre_eV": -2.69, "lower_mark_eV": -5.4, "upper_mark_eV": -0.6}, "Mn 3d": {"electrons_per_atom": 4.9, "centre_eV": -4.17, "lower_mark_eV": -6.1, "upper_mark_eV": -1.3}, "O 2p": {"electrons_per_atom": 5.0, "centre_eV": -3.64, "lower_mark_eV": -5.7, "upper_mark_eV": -1.8}}, "shares_within_0.3_eV_of_the_valence_band_top_percent": {"O 2p": 45, "Mn 3d": 29, "Cr 3d": 19, "Gd 5d": 2, "Gd 4f": 1, "the rest": 5}, "shares_within_0.3_eV_of_the_conduction_band_bottom_percent": {"Mn 3d": 47, "O 2p": 29, "Cr 3d": 14, "Gd 5d": 1, "Gd 4f": 1, "the rest": 8}, "shares_of_the_highest_filled_state_percent": {"O 2p": 55, "Mn 3d": 40, "Gd 5d": 1, "the rest": 4}, "shares_of_the_lowest_empty_state_percent": {"Mn 3d": 43, "O 2p": 25, "Cr 3d": 22, "Gd 5d": 1, "Gd 4f": 1, "the rest": 9}, "other_spins_edge_below_the_valence_band_top_eV": 1.55, "other_spins_edge_above_the_conduction_band_bottom_eV": 1.63, "top_and_bottom_have_opposite_spins": false}, "ground_state": {"method": "r²SCAN+U", "program": "our DFT code", "energy_above_hull_meV_per_atom": 23, "magnetic_order": "ferrimagnetic"}, "notes_on_the_results": {"notes": ["The remaining notes are on the crystal's structure and ground state.", "The electrons with a U may settle in several states, and this is the lowest that a search found in this cell."]}, "run_times": {"this_property": ["Our DFT code, r²SCAN+U single point with density of states (20 atoms, 120 k-points, 880-point k-mesh for the density of states, spin-polarised): 4.3 min on 16 vCPUs (Intel Xeon)."]}}